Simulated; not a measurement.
{"subject": "Segregation of S in place of Ru to the coincidence interface of RuAl(110) with O-terminated α-quartz SiO2(0001)", "series": ["Guests in place of Ru at the coincidence interface of RuAl(110) with O-terminated α-quartz SiO2(0001), in which the guest changes", "S in place of Ru at the interfaces of RuAl (CsCl type), in which the other material or the faces that meet changes"], "method": "Plane-wave PAW r²SCAN, at a cutoff of 540 eV, with no spin–orbit coupling, zero-point energy or entropy. The periodic cell has 234 sites and one guest for every 1.26 nm² of the interface, 8.4 Å from its images. Its size is fixed, and its second interface, whose atoms are held, is 13.8 Å away across the RuAl. The learned potential PET-MAD proposed forms at the interface from 70 starts. r²SCAN relaxed 7 of those forms, mostly the likeliest to be lowest. The perfect crystal, in a cell of 128 sites, was searched likewise. Throughout, the perfect crystal included, the guest replaces one Ru atom. It may prefer another sort of site, which isn't compared here. A guest beside a vacancy wasn't tried, and a large one may lie lower there. Nor was it tried on the sites of the SiO2 or inside that, where it may lie lower. Relaxations ran to 0.015 eV/Å, looser than the program's default, on 3 k-points with a Gaussian smearing of 0.25 eV. Each energy is a single point on 19 k-points, at a smearing of 0.15 eV, with a search for lower electronic states, extrapolated to no smearing. In those the program solves a few k-points and interpolates to the rest, which isn't its default, and the search's trials take a coarser mesh. The other cells' meshes are about as dense. The other methods are such single points on r²SCAN's lowest structures, scaled to their own volume of RuAl: PBEsol (510 eV, lengths × 0.9975) and RPBE (510 eV, lengths × 1.0131). Neighbours are an element's atoms up to 1.25 times as far as its nearest. A segregation energy is a form's energy less that of the guest's lowest form in the perfect crystal, so a negative one means that the interface binds it. Whether the guest would dissolve or precipitate isn't tested.", "known_errors": "In our tests on 6 cases at interfaces, twice the area moved the lowest segregation energy by 0.04 eV on average (8% of the mean size, and at most 0.11 eV), and the change in the work of separation by 0.07 eV on average (8% of the mean size, and at most 0.18 eV). Harder searches on other potentials found a form over 0.05 eV lower, in the bulk or at the interface, in none of 20 random cases, and on the faces in 4 of 20. None of those tests had a compound wire or SiO2. ", "lab_check": "Too few measurements could be compared to pass or fail our segregation energies at interfaces. Against the only one, a loosely measured enthalpy at Al's interface with Al₂O₃, r²SCAN bound the guest too weakly, by 57% of the measured size.", "clean_interface": {"method": "r²SCAN", "surface_cells_of_wire_and_partner": [10, 6], "angle_between_their_shortest_lattice_vectors_deg": 0.0, "wire_strain_percent": 0, "partner_principal_strains_percent": [1.1, -1.0], "wire_thickness_A": 13.8, "partner_thickness_A": 10.7, "wire_atoms_in_a_full_layer": 20, "wire_atoms_added_at_the_interface": 12, "wires_outer_layers": [{"atoms": 12, "spacing_from_the_partners_first_layer_A": 1.12}], "pairs_across_the_interface": {"Al-O": {"shortest_A": 1.73, "within_2.24_A": {"pairs_per_nm2": 15.1, "mean_A": 1.89}}, "Al-Si": {"shortest_A": 2.64, "within_2.78_A": {"pairs_per_nm2": 0.8, "mean_A": 2.64}}, "Ru-O": {"shortest_A": 2.17, "within_2.54_A": {"pairs_per_nm2": 1.6, "mean_A": 2.18}}, "Ru-Si": {"shortest_A": 3.04, "within_3.08_A": {"pairs_per_nm2": 0.8, "mean_A": 3.04}}}, "work_of_separation_J_m2": 6.27, "parted_face": "The faces keep the interface's own arrangement or number of atoms, so they aren't both perfect.", "work_of_adhesion_against_a_perfect_face_J_m2": 5.44, "work_of_parting_one_layer_within_the_wire_J_m2": 3.55, "bonds_that_the_partners_bare_face_formed_A": {"O-O": [1.61, 1.61, 1.61, 1.61, 1.61, 1.62]}, "partner": "Every layer of it has distorted, by 0.17 to 1.03 Å.", "doubts": ["Some of these results are doubtful; see the notes after them."], "found_by": "learned potentials' searches over translations and the number of the wire's formula units, with the lowest forms relaxed in r²SCAN. The orientation and termination were chosen, and the interface was kept sharp.", "antisites": "The clean interface already has Ru on sites of the crystal's Al (2.4 to 2.6 Å from the plane). Sites here are named by their atoms in the clean cell. So a guest or vacancy in such an atom's place is really on the other sublattice, and its binding includes that antisite's removal, while the other element in its place restores the crystal's order.", "notes_on_the_results": {"doubts": ["It has an electronic state 0.10 eV a cell below the one in which it was relaxed."]}}, "doubts": ["Some of these results are doubtful; see the notes after them."], "in_the_perfect_crystal": [{"form": "in place of Ru", "r²SCAN": {"site_without_the_guest": {"neighbours": "8 Al at a mean 2.58 Å and 6 Ru at a mean 2.98 Å", "Voronoi_volume_A3": 13.3}, "guest_off_that_site_A": 0.57, "guest_to_neighbours_A": {"Al": [2.34, 2.62, 2.62, 2.62, 2.91, 2.91, 2.92], "Ru": [2.57, 2.58, 2.58]}, "guest_Voronoi_volume_A3": 14.4, "largest_move_of_the_host_A": 0.32, "guest_Bader_charge_e": -1.23}}], "at_the_interface": [{"form": "in place of Ru, 0.8 Å from the plane (the roomiest site)", "such_places_per_nm2": 0.79, "r²SCAN": {"site_without_the_guest": {"neighbours": "1 O at a mean 2.17 Å, 3 Ru at a mean 2.59 Å and 5 Al at a mean 2.79 Å", "Voronoi_volume_A3": 15.2}, "guest_off_that_site_A": 0.5, "guest_to_neighbours_A": {"Ru": [2.26, 2.38, 2.48], "Al": [2.45, 2.55, 2.94, 3.05], "O": [2.79, 3.17]}, "guest_Voronoi_volume_A3": 16.5, "largest_move_of_the_host_A": 0.71, "guest_Bader_charge_e": -1.0, "segregation_energy_eV": -3.77}}, {"form": "in place of Ru, 0.2 Å from the plane", "such_places_per_nm2": 0.79, "r²SCAN": {"site_without_the_guest": {"neighbours": "1 O at a mean 2.19 Å, 3 Ru at a mean 2.65 Å and 5 Al at a mean 2.63 Å", "Voronoi_volume_A3": 14.9}, "guest_off_that_site_A": 1.12, "guest_to_neighbours_A": {"Al": [2.25, 2.25], "Ru": [2.46], "O": [2.97, 3.08, 3.13, 3.2, 3.38, 3.49, 3.66]}, "guest_Voronoi_volume_A3": 19.0, "largest_move_of_the_host_A": 0.61, "guest_Bader_charge_e": -1.34, "segregation_energy_eV": -3.76}}, {"form": "in place of Ru, 2.4 Å from the plane", "such_places_per_nm2": 0.79, "r²SCAN": {"site_without_the_guest": {"neighbours": "8 Ru at a mean 2.61 Å and 4 Al at a mean 3.00 Å", "Voronoi_volume_A3": 14.6}, "guest_off_that_site_A": 0.47, "guest_to_neighbours_A": {"Ru": [2.22, 2.22, 2.23, 2.24, 2.34], "Al": [3.0, 3.18, 3.26, 3.29, 3.49, 3.67]}, "guest_Voronoi_volume_A3": 13.5, "largest_move_of_the_host_A": 0.62, "guest_Bader_charge_e": -0.52, "segregation_energy_eV": -2.73}}, {"form": "in place of Ru, 2.5 Å from the plane", "such_places_per_nm2": 0.79, "r²SCAN": {"site_without_the_guest": {"neighbours": "8 Ru at a mean 2.59 Å and 5 Al at a mean 3.13 Å", "Voronoi_volume_A3": 14.5}, "guest_off_that_site_A": 0.43, "guest_to_neighbours_A": {"Ru": [2.21, 2.25, 2.26, 2.3, 2.48]}, "guest_Voronoi_volume_A3": 13.7, "largest_move_of_the_host_A": 0.44, "guest_Bader_charge_e": -0.5, "segregation_energy_eV": -2.73}}, {"form": "in place of Ru, 2.6 Å from the plane", "such_places_per_nm2": 0.79, "r²SCAN": {"site_without_the_guest": {"neighbours": "7 Ru at a mean 2.59 Å, 5 Al at a mean 2.97 Å and 2 O at a mean 3.45 Å", "Voronoi_volume_A3": 14.8}, "guest_off_that_site_A": 0.39, "guest_to_neighbours_A": {"Ru": [2.26, 2.34, 2.36, 2.41, 2.43, 2.8], "Al": [2.83, 3.0, 3.02, 3.24, 3.38]}, "guest_Voronoi_volume_A3": 14.2, "largest_move_of_the_host_A": 0.41, "guest_Bader_charge_e": -0.62, "segregation_energy_eV": -2.7}}, {"form": "off its site, 1.0 Å from the plane, with one Ru site left empty 2.1 Å away", "such_places_per_nm2": 0.79, "r²SCAN": {"site_without_the_guest": {"neighbours": "7 Al at a mean 2.58 Å, 5 Ru at a mean 2.86 Å and 2 O at a mean 3.58 Å", "Voronoi_volume_A3": 13.7}, "guest_off_that_site_A": 2.12, "guest_to_neighbours_A": {"Al": [2.28, 2.34], "Ru": [2.36], "O": [3.04, 3.13, 3.26, 3.32, 3.37, 3.44, 3.75]}, "guest_Voronoi_volume_A3": 18.8, "largest_move_of_the_host_A": 1.95, "guest_Bader_charge_e": -1.31, "segregation_energy_eV": -2.37}}], "lowest_form": {"segregation_energy_eV": {"r²SCAN": -3.77, "PBEsol": -3.62, "RPBE": -3.54}, "agreement": "The methods agree on the sign. In r²SCAN, PBEsol and RPBE the interface binds the guest. They span 0.23 eV, or 6% of the largest."}, "cohesion": {"method": "The cell is parted between its two materials by 13 Å of vacuum, with a dipole correction, and relaxed. The change in the work of separation is the guest's energy on the faces less that in its lowest form at the interface (Rice and Wang's measure), so a positive one strengthens it and a negative one embrittles it. This is ideal brittle parting, with no plasticity, and it matters only as far as the guest gathers there. r²SCAN relaxed 2 of the potential's forms on the faces. The two materials stay joined at the cell's second interface.", "lab_check": "This sort missed its lab check, of the sign of a guest's effect on adhesion. With the guest in the lowest form that counted on either face, r²SCAN (in some cases r²SCAN+rVV10) had the right sign in 12 of 13 cases where it lowers a measured adhesion, and in 6 of 11 where it raises one (3 of 11 before we found values on oxides' faces unsound, and stopped counting them). With the guest kept on the wire's face those were 9 of 13 and 9 of 11. Most of the measurements are loose, and a bare face can be far more reactive than a real one.", "doubts": ["The bare oxygen-rich face is far more reactive than a real one, and the lowest way of pairing its oxygens wasn't searched for.", "Some of these results are doubtful; see the notes after them."], "with_the_guest_on_the_face_of_the_wire": {"form": "1.6 Å beyond the outermost plane of the face of RuAl, with one Ru site left empty 2.6 Å away", "r²SCAN": {"site_without_the_guest": {"neighbours": "3 Ru at a mean 2.77 Å and 5 Al at a mean 2.57 Å"}, "guest_off_that_site_A": 2.58, "guest_to_neighbours_A": {"Al": [2.21, 2.25]}, "largest_move_of_the_host_A": 0.32, "guest_Bader_charge_e": -1.52, "change_in_work_function_eV": 0.25, "segregation_energy_eV": -3.48}, "change_in_work_of_separation_eV_per_guest": {"r²SCAN": 0.29, "PBEsol": 0.59, "RPBE": 0.23}, "at_this_coverage": {"r²SCAN": {"J_m2": 0.04, "percent_of_the_clean_work": 0.6}}, "agreement": "The methods agree on the sign. In r²SCAN, PBEsol and RPBE it raises the work of this parting, which may not be the easiest. They span 0.36 eV, or 61% of the largest."}, "with_the_guest_on_the_face_of_the_other_material": "No value is given. That parting may be the easier one.", "notes_on_the_results": {"doubts": ["In r²SCAN and RPBE, on the faces, the cell without the guest is magnetic, which may be an artefact.", "The clean RuAl parts more easily within itself, so this isn't where the joint would break, and its own atoms may also gain by staying on the other face.", "So its faces are metastable, and the value of a guest that disturbs them is unsure by up to about 1.3 eV."]}}, "structure": {"about": "The lowest form at the interface, relaxed in r²SCAN, in Å, from the guest outwards. The interface is normal to z.", "cell": [[0.0, 8.436, 0.0], [-14.914, 0.0, 0.0], [-0.48, -0.466, 24.499]], "atoms": "S 0.00 0.00 0.00; Ru 1.60 -0.08 -1.60; Ru -0.31 -2.11 -1.07; Al 1.14 2.14 0.32; Ru -0.38 1.88 -1.57; Al -1.99 -0.14 -1.58; O -1.95 0.97 1.74; Al 1.55 -2.42 0.61; Al -1.75 2.40 0.70; O 0.00 2.70 1.66; Si -2.16 -0.35 2.61; Ru -0.22 -0.18 -3.54; O 2.81 -1.49 1.58; Al -2.14 -2.85 0.56; O -0.88 -1.17 3.31; O -2.92 -1.53 1.69; Ru 2.82 2.12 -1.66; Ru 2.76 -2.29 -1.61; O 2.38 0.63 3.19; Ru -3.25 2.02 -1.49; Si 3.47 -0.37 2.56; Ru -3.37 -2.24 -1.56; Al 1.23 1.91 -3.72; O 1.65 -3.69 1.86; Al 4.22 -1.40 0.25; Al 1.19 -2.29 -3.65; Ru 4.15 0.01 -1.79; Ru 0.98 4.18 -1.57; Al -1.81 1.91 -3.75; Al -4.40 -1.33 0.48; Al -1.75 -2.24 -3.65; O 4.45 0.23 1.40; Si 0.70 3.76 2.70; Ru 2.77 -0.19 -3.83; Ru -1.61 4.15 -1.63; Ru 2.84 3.80 0.21; Al 4.43 1.80 0.46; O -3.04 0.21 3.85; Si -0.40 -2.40 4.28; Ru -3.24 -0.15 -3.74; O -2.56 4.03 1.53; O -0.43 -3.76 3.40; O 1.61 3.03 3.81; Al -4.81 0.01 -1.81; Al -4.94 1.71 0.45; Si 2.27 1.69 4.42; O -1.15 1.73 4.96; O -5.23 0.03 1.40; O 1.10 -2.18 4.86; Ru -0.29 3.98 -3.72; Si -2.72 1.61 4.61; O -3.13 2.97 3.86; O 4.37 -1.04 3.72; O -4.84 2.71 1.87; O 1.32 1.12 5.59; Si -3.82 3.68 2.58; Al 1.17 -0.17 -5.86; Al -1.72 -0.16 -5.81; Ru 2.66 4.06 -3.64; Al 4.26 2.02 -3.83; Al 4.25 -2.29 -3.75; Ru -0.26 1.96 -5.81; Ru -0.27 -2.31 -5.76; O -1.36 -2.66 5.55; Al 4.45 4.17 -1.64; Ru 5.73 -2.15 -1.56; Ru 5.75 2.01 -1.70; Al -4.74 1.98 -3.72; Si -0.16 1.41 6.19; Ru -3.20 4.08 -3.68; O 5.63 2.58 1.66; Al -4.74 4.04 -1.59; Al -4.75 -2.22 -3.80; O -4.61 -3.43 3.09; O 3.76 1.91 4.99; Ru -6.08 -2.18 -1.52; Ru 2.72 1.93 -5.83; Ru 2.71 -2.25 -5.80; O -3.86 -2.10 5.22; Ru -6.35 2.06 -1.52; Ru 5.72 -0.14 -3.77; O 5.07 -3.50 3.04; O -5.71 -1.10 3.71; Si 2.19 -2.68 5.97; Si 4.81 -2.48 4.30; Si -6.45 -0.37 2.48; Ru -3.25 1.96 -5.84; O -0.67 0.10 6.98; O 3.59 -3.02 5.22; Ru -3.22 -2.26 -5.83; Si -5.11 -2.47 4.30; O -3.57 1.52 5.97; Al 1.27 4.06 -5.86; Al 4.28 -0.14 -5.91; Ru -6.29 -0.11 -3.78; Si -2.79 -2.59 6.29; Al -1.78 4.05 -5.88; Al 7.22 -0.13 -1.61; Al -4.75 -0.14 -5.84; Al 7.05 2.73 0.32; O 2.37 -1.49 7.05; Al 7.23 -2.41 0.42; O -0.13 2.67 7.21; Si 6.16 3.86 2.54; O 7.42 -1.34 1.79; O -7.17 0.96 3.05; Si 4.88 1.42 6.08; Ru -0.27 -0.15 -7.93; Ru 5.72 4.11 -3.79; O 1.77 -4.04 6.72; O -2.70 -1.52 7.50; O 4.46 0.04 6.79; O -6.08 2.05 5.17; Al 1.24 1.95 -7.96; Al 4.19 4.08 -5.88; Si -1.68 -0.44 8.12; Ru -6.15 4.10 -3.79; Si -5.12 1.58 6.38; O 6.30 1.23 5.31; O 7.18 -4.05 1.35; Al 1.20 -2.25 -7.95; O 6.16 -2.31 5.15; Al -1.76 1.96 -7.96; Ru 2.74 -0.17 -7.94; Al 7.23 2.01 -3.82; Al -1.71 -2.27 -7.94; Al 7.24 -2.23 -3.74; Ru 5.72 1.98 -5.90; Ru 5.71 -2.25 -5.86; Ru -3.24 -0.15 -7.90; Si 3.37 -0.52 7.87; Al -4.72 4.08 -5.89; O 6.95 3.31 3.83; Al 7.27 4.25 -1.85; O -3.27 -4.01 6.90; O -6.24 -3.15 5.23; Ru -6.21 1.98 -5.88; Si 0.85 3.76 7.89; O -5.55 0.12 6.87; Si -7.46 1.86 4.36; Ru -6.23 -2.25 -5.88; Ru -0.24 4.06 -7.96; O 2.61 0.72 8.54; O -2.55 0.76 8.73; O 4.97 2.56 7.22; O -0.02 -3.47 8.52; Al 4.18 1.98 -7.97; Al 4.23 -2.27 -7.99; Al 7.20 -0.13 -5.93; Ru 2.71 4.08 -7.97; O -0.84 -1.11 9.30; Al -4.74 1.97 -7.97; Ru -3.23 4.07 -7.97; Al -4.72 -2.26 -7.97; O -5.18 2.67 7.58; O 1.68 3.05 9.08; Ru 5.69 -0.13 -8.01; Si -4.16 3.81 8.09; O 4.05 -1.33 9.08; Al 1.33 -0.11 -9.96; Ru -6.22 -0.15 -7.98; Al -1.85 -0.09 -9.95; Si -7.56 -2.85 6.10; Si -0.28 -2.54 9.81; Al 7.22 4.09 -5.87; Si 2.23 1.70 9.79; O -3.16 3.25 9.22; Ru -0.25 1.94 -10.09; Si -6.51 -0.55 7.97; Si -2.66 1.88 9.87; Ru -0.28 -2.17 -10.22; O -7.31 -1.76 7.27; Si 5.94 3.64 7.93; O 5.07 -3.60 8.54; O 6.93 -4.24 6.79; Ru 5.71 4.07 -7.97; Ru 2.72 1.97 -10.14; Ru 2.70 -2.26 -10.09; O -5.09 -3.51 8.77; Ru -3.19 -2.29 -10.08; O -5.59 -1.03 9.22; Ru -3.29 2.02 -10.13; O 1.18 0.92 10.77; Ru -6.24 4.08 -7.97; Al -1.68 4.07 -10.01; Al 4.20 -0.15 -10.12; Al 7.16 -2.25 -7.98; Al 7.22 1.96 -8.02; Al 1.22 4.06 -10.12; O 1.02 -2.25 10.73; Al -4.68 -0.17 -9.99; O -1.35 2.02 10.81; Si 4.76 -2.60 9.77; O -1.37 -3.27 10.76; O -7.50 0.57 8.56; Si -5.23 -2.42 9.93; O 3.43 2.12 10.80; Al 4.19 4.08 -10.02; Ru 5.67 1.98 -10.10; O -3.71 1.40 11.07; O 6.77 3.00 9.13; Al -4.80 4.12 -10.00; O -3.95 -2.36 10.94; Ru 5.73 -2.27 -10.18; Ru -0.27 -0.28 -11.89; Ru -6.18 1.92 -10.17; O 3.86 -3.38 10.91; Ru -6.28 -2.23 -10.09; Al 7.13 -0.12 -10.04; Al -1.68 1.83 -12.09; O 6.03 -2.05 10.62; Ru 1.92 -0.60 12.22; Al 1.20 2.14 -12.15; Al 1.36 -2.53 -12.13; Ru -3.27 -0.13 -12.07; Si -7.63 1.62 9.78; O -6.30 1.97 10.64; O 6.22 1.02 10.86; Al -2.43 -2.73 12.12; Ru -0.41 4.09 -12.19; Al 4.14 -1.97 -12.06; Al 4.21 1.71 -12.14; Ru -3.29 3.96 -11.97; Al 7.21 4.07 -10.08; Al -4.70 -2.29 -11.97; O -6.39 -2.82 11.04; Ru 2.96 4.02 -12.22; Al -5.30 1.43 12.06; Ru 5.42 -0.62 12.24; Ru -6.21 -0.17 -11.98; Ru 5.61 4.16 -12.10; Al 7.11 2.12 -12.02; Al 6.80 -2.82 12.10; Ru -6.16 4.05 -12.17"}, "notes_on_the_results": {"doubts": ["In r²SCAN, at the interface, the final single point has forces of up to 0.25 eV/Å, so the form may lie somewhat lower.", "In r²SCAN and RPBE, at the interface, the cell without the guest is magnetic, which may be an artefact."]}, "run_times": ["relaxations with the learned potential PET-MAD, which propose the guest's sites, 3 runs (128 to 234 atoms): 57 to 1,982 s each on 16 vCPUs (AMD EPYC, Intel Xeon).", "r²SCAN relaxation, 3 runs (128 atoms): 159 to 849 s each on 8 vCPUs (AMD EPYC, Intel Xeon).", "r²SCAN single point, with a search for lower electronic states, in the DFT code, 9 runs (128 to 234 atoms): 33 to 222 s each on one H100.", "r²SCAN single point, with a search for lower electronic states, in the DFT code (128 atoms): 332 s on 16 vCPUs (Intel Xeon).", "PBEsol stresses of the perfect crystal, for its lattice, in the DFT code (2 atoms): 5 s on 16 vCPUs (AMD EPYC).", "PBEsol single point, with a search for lower electronic states, in the DFT code, 3 runs (128 to 234 atoms): 40 to 64 s each on one H100.", "PBEsol single point, with a search for lower electronic states, in the DFT code (128 atoms): 25 s on one H200.", "RPBE stresses of the perfect crystal, for its lattice, in the DFT code (2 atoms): 5 s on 16 vCPUs (AMD EPYC).", "RPBE single point, with a search for lower electronic states, in the DFT code, 3 runs (128 to 234 atoms): 30 to 73 s each on one H100.", "RPBE single point, with a search for lower electronic states, in the DFT code (128 atoms): 24 s on one H200.", "r²SCAN relaxation, 13 runs (234 atoms): 197 to 825 s each on 16 vCPUs (AMD EPYC, AMD EPYC 9755, Intel Xeon).", "r²SCAN single point, with a search for lower electronic states, in the DFT code (234 atoms): 1,563 s on 32 vCPUs (AMD EPYC).", "PBEsol single point, with a search for lower electronic states, in the DFT code, 2 runs (234 atoms): 530 to 619 s each on 32 vCPUs (AMD EPYC, Intel Xeon).", "RPBE single point, with a search for lower electronic states, in the DFT code, 2 runs (234 atoms): 716 to 902 s each on 32 vCPUs (AMD EPYC).", "r²SCAN relaxation, in which at least one calculation stopped for want of memory, 3 runs: 648 to 1,039 s each on 16 vCPUs (AMD EPYC).", "r²SCAN relaxation (234 atoms): 1,301 s on 32 vCPUs (Intel Xeon).", "r²SCAN relaxation, 4 runs (234 atoms): 59 to 144 s each on one H100."]}